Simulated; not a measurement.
{"formula": "LiBr", "space_group": "Fm-3m", "property": "the optical frequencies, with the atoms that move in each", "method": {"name": "lattice dynamics at Γ, starting from the crystal as relaxed in rev-vdW-DF2", "program": "VASP 6.6.1", "run_in": "rev-vdW-DF2", "as_run": ["VASP calculated the vibrations at Γ from displacements in rev-vdW-DF2, for the relaxed crystal."], "in_general": "The harmonic frequencies at the zone centre of the primitive cell are calculated in the ground state's own method and magnetic order, for a metal or an insulator. They leave out the longitudinal shift, anharmonicity and the rest of the zone, so they can't show that a crystal is stable. Against 15 or more crystals' measurements, r²SCAN's and HSE06's highest frequency was typically 2 or 3% off, more if soft. Our DFT code gives the force constants, or VASP the forces on displaced atoms, from which our own scripts take them. The scripts impose the crystal's symmetry and the acoustic sum rule, and find the modes."}, "notes": ["VASP calculated the vibrations at Γ from displacements in rev-vdW-DF2, for the relaxed crystal."], "values": {"lowest_optical_vibration_at_Γ_in_cm⁻¹": 168, "highest_vibration_at_Γ_without_the_longitudinal_shift_in_cm⁻¹": 168}, "structure": {"cell": {"a": 5.46}, "sites": [["Li", "4a", 0, 0, 0], ["Br", "4b", 0.5, 0.5, 0.5]], "relaxed_in": "rev-vdW-DF2", "starting_structure": "a measured one from the Crystallography Open Database"}, "notes_on_the_results": {"notes": ["Optical vibrations at Γ in cm⁻¹: 168 (×3). Its kinetic energy is 92% Li. In a polar crystal these are the transverse frequencies.", "Each element's frequency in cm⁻¹, if one of its atoms moved in every primitive cell, all in step, with the other atoms held, as a root mean square over sites and directions: Li 161 and Br 48. That leaves out the forces between an atom and its own copies, the nearest 3.9 Å away, so an atom that moved alone could be far faster. The root mean square of all the frequencies at Γ, with the three acoustic ones as zero, is 119 cm⁻¹."]}, "run_times": {"this_calculation": ["VASP, rev-vdW-DF2 forces in one displaced cell for Γ phonons, 2 runs (2 atoms, 6×6×6 k-mesh): 10 to 15 s each on 16 vCPUs (AMD EPYC)."]}}